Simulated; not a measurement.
{"formula": "TmAu3Al7", "space_group": "R-3c", "property": "orbital make-up of the electronic states", "method": {"name": "r²SCAN, with Löwdin's projections of the states", "program": "our DFT code", "known_error": "In our tests on 61 crystals, our DFT code and VASP agreed within 0.05 eV on a centre and 1 point on a share nine times in ten, but another choice of orbitals often changes a share by 10 to 60% of itself, and typically moves a centre by 0.1 eV, or by 0.3 for an early metal's d and 0.7 for a metal's p."}, "notes": ["Our DFT code projects the states on free atoms' orbitals, made orthogonal by Löwdin's method, and our own script averages over energy, so counts and shares are approximate.", "A shell's centre is the mean energy of the middle 80% of its filled states, over all its element's atoms, and its marks are the means around their 10% and 90% points. Its count includes its share of the bonds, so a formally empty shell has one too.", "Energies are from the Fermi level, and states are counted down to −12 eV, or −17 for Tm 5d and Al 3p. A shell may have gaps between its marks, so its centre is a mean and needn't be a level. Weight in a distant band can pull a mark far out, and the centre too.", "Densities of states are of both spins, and are converged to about 5%, except beside narrow peaks and in dips. Those at the Fermi level are averaged over about 0.1 eV, so beside a steep edge they take in its tail.", "The rest of the states lies in shells that aren't named, such as most elements' outer s, or in no orbital, as between the atoms. Most metals' empty p shells aren't projected on, so their neighbours' counts and shares take in part of that weight.", "The d shell of Tm is wide enough to take in part of the neighbours' states, so its weight in the filled states and at the Fermi level can be too high.", "These states are calculated without spin–orbit coupling, which would split Au 5d.", "The remaining notes are on the crystal's structure and ground state.", "Tm is calculated as trivalent, with its 4f electrons held in the core, so their moment and levels are left out. Its PAW file is pslibrary's, regenerated with an added f projector that was set by agreement with VASP.", "The ground state's values with spin–orbit coupling are our DFT code's without it, plus the changes that VASP finds in r²SCAN, since our DFT code can't add it with our PAW files that hold 4f electrons in the core."], "structure": {"cell": {"a": 8.026, "c": 20.908}, "sites": [["Tm", "6b", 0, 0, 0], ["Au", "18e", 0.3261, 0, 0.25], ["Al", "6a", 0, 0, 0.25], ["Al", "36f", 0.0099, 0.2052, 0.1372]], "relaxed_in": "r²SCAN", "starting_structure": "a measured one from the Crystallography Open Database"}, "values": {"filled_shells": {"Tm 5d": {"electrons_per_atom": 2.2, "centre_eV": -2.58, "lower_mark_eV": -7.1, "upper_mark_eV": -0.5}, "Au 5d": {"electrons_per_atom": 9.5, "centre_eV": -6.21, "lower_mark_eV": -7.2, "upper_mark_eV": -4.8}, "Al 3p": {"electrons_per_atom": 2.3, "centre_eV": -3.91, "lower_mark_eV": -8.3, "upper_mark_eV": -0.8}}, "states_at_the_fermi_level_per_eV_per_atom": 0.18, "mean_states_per_eV_per_atom_in_ranges_from_the_fermi_level": {"−1.5 to 0 eV": 0.38, "−0.3 to 0 eV": 0.22, "0 to 0.3 eV": 0.15, "0 to 1.5 eV": 0.22}, "shares_at_the_fermi_level_percent": {"Al 3p": 55, "Tm 5d": 14, "Au 5d": 5, "the rest": 25}, "states_at_the_fermi_level_per_eV_per_atom_of_its_element": {"Tm 5d": 0.27, "Au 5d": 0.035, "Al 3p": 0.16}}, "ground_state": {"method": "r²SCAN", "program": "our DFT code", "energy_above_hull_meV_per_atom": 0, "magnetic_order_without_4f_moments": "none"}, "notes_on_the_results": {"notes": ["Within 1.5 eV of the Fermi level the density of states, per eV and atom and averaged over about 0.1 eV, is highest (0.50) at −0.70 eV. Within 1.5 eV of the Fermi level it is lowest (0.050) at +0.70 eV."]}, "run_times": {"this_property": ["Our DFT code, r²SCAN single point with density of states (22 atoms, 6×6×6 k-mesh, 10×10×10 k-mesh for the density of states): 39 s on 16 vCPUs (AMD EPYC)."]}}